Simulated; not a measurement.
{"formula": "LaPtGa6", "space_group": "P4/mmm", "property": "Bader charges", "method": {"name": "r²SCAN, with Bader's analysis of the density", "program": "our DFT code", "known_error": "In our tests on over 100 crystals, our DFT code's and VASP's mean charges of an element differed by 0.01 e in the median, and by about 0.3 e at most, in perchlorates, where our DFT code's match a calculation with all the electrons."}, "notes": ["Sites are numbered by element in the order of the structure's list, and are given only where an element's atoms differ by 0.05 e or more.", "A Bader charge is not an oxidation state: in a salt it's usually smaller, and in an alloy it also counts how the atoms share the space.", "Our own script averages the atoms' charges, and gives any maximum of the density on a bond between two like atoms of a non-metal or metalloid to those atoms.", "Electrons between the atoms, as in an electride, count as an atom's unless the density has a maximum there.", "The values leave out spin–orbit coupling."], "structure": {"cell": {"a": 4.373, "c": 7.955}, "sites": [["La", "1a", 0, 0, 0], ["Pt", "1b", 0, 0, 0.5], ["Ga", "2h", 0.5, 0.5, 0.1521], ["Ga", "4i", 0, 0.5, 0.3294]], "relaxed_in": "r²SCAN", "starting_structure": "a calculated one from the Alexandria database"}, "values": {"mean_charges_e": {"La": 1.47, "Pt": -1.4, "Ga": -0.01}, "charges_of_unlike_sites_e": {"Ga1": -0.52, "Ga2": 0.24}, "mean_basin_volumes_Å3": {"La": 23.0, "Pt": 23.3, "Ga": 17.6}}, "ground_state": {"method": "r²SCAN", "program": "our DFT code", "energy_above_hull_meV_per_atom": 0, "magnetic_order": "none"}, "run_times": {"this_property": ["Our DFT code, r²SCAN single point with Bader charges (8 atoms, 576 k-points): 26 s on 4 vCPUs (AMD EPYC)."]}}